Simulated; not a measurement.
{"formula": "YCrTiO5", "space_group": "Pbam", "property": "effective masses", "method": {"name": "r²SCAN+U without spin–orbit coupling or phonons, as the bare bands' conductivity masses, averaged over each edge's carriers at 300 K", "program": "The DFT code and BoltzTraP2 26.3.1"}, "notes": ["A carrier's mass is the harmonic mean over directions.", "The distance to the next band is the least at one k-point, among the states within 0.1 eV of the edge.", "The moments are held in their order, which a real crystal may have lost at 300 K. Another order, even of nearly the same energy, can halve or double a heavy mass.", "These masses can depend strongly on the U, and with the same U two codes differed by a quarter in one of our tests. Real carriers in such a crystal may hop as small polarons, which are left out.", "The remaining notes are on the crystal's structure and ground state.", "In our tests on oxides, the gap in r²SCAN with a U missed measured ones by 0.5 eV on average, and was about as often too wide as too narrow.", "r²SCAN+U can choose the wrong magnetic order, or give one to a crystal that really has none."], "caution": "Some of these results are doubtful; see the notes after them.", "structure": {"cell": {"a": 7.393, "b": 8.529, "c": 5.763}, "sites": [["Y", "4g", 0.1398, 0.3298, 0], ["Cr", "4e", 0, 0, 0.2448], ["Ti", "4h", 0.1184, 0.647, 0.5], ["O", "4f", 0, 0.5, 0.2787], ["O", "4g", 0.1674, 0.0603, 0], ["O", "4h", 0.1563, 0.078, 0.5], ["O", "8i", 0.1105, 0.7894, 0.2468]], "relaxed_in": "r²SCAN+U (U = 1 eV on Cr and 1.4 eV on Ti)", "starting_structure": "a guess, made by putting other elements into another crystal's structure, and relaxing or resizing it with learned potentials"}, "values": {"electron_mass_mₑ": 2.6, "electron_masses_by_direction_mₑ": {"along b": 1.4, "along c": 4.0, "along a": 5.6}, "electron_density_of_states_mass_mₑ": 2.7, "effective_density_of_conduction_states_at_300_K_per_cm3": 1.1e+20, "conduction_bottom_at": "Γ", "distance_to_the_next_conduction_band_of_its_spin_eV": 0.04, "hole_mass_mₑ": 11, "hole_masses_by_direction_mₑ": {"along b": 6.8, "along a": 12, "along c": 28}, "hole_density_of_states_mass_mₑ": 8.7, "effective_density_of_valence_states_at_300_K_per_cm3": 6.5e+20, "valence_top_at": "Γ", "distance_to_the_next_valence_band_of_its_spin_eV": 0.0}, "ground_state": {"method": "r²SCAN+U", "program": "dft", "energy_above_hull_meV_per_atom": 0, "magnetic_order": "antiferromagnetic"}, "notes_on_the_results": {"on_the_method": {"known_error": "We have no test on magnets or on bands as narrow as its holes', whose masses depend strongly on the functional and the U, and whose real carriers often hop as small polarons."}}, "run_times": {"this_property": ["r²SCAN+U single point with band energies, 7 runs (32 atoms, 120 k-points, spin-polarised): from 38 s (bands at 1 k-point) to 3.8 min (bands at 320 k-points) on 16 vCPUs (AMD EPYC), summing to 16 min.", "BoltzTraP2, band interpolation and Boltzmann transport (32 atoms, 24 bands, 378 irreducible k-points): 26 s on 4 vCPUs (Intel Xeon).", "Together these used 4.2 vCPU-hours."]}}